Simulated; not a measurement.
{"formula": "W2MoS6", "space_group": "P-6m2", "property": "spin–orbit splittings at the band edges", "method": {"name": "r²SCAN with spin–orbit coupling", "program": "dft", "known_error": "In our tests on 11 semiconductors with no atom heavier than tellurium, r²SCAN's split-off energies were typically 5% under the measured ones (in Carrier and Wei, arXiv:cond-mat/0403409), while its gaps are usually too narrow, and its spin splittings have had only one test against measurement (Sakano et al., arXiv:1205.3005)."}, "notes": ["The bands, and so the gap, were made self-consistent with spin–orbit coupling, with no atom moved."], "caution": "The crystal's structure or ground state is in some doubt; see the notes after the results.", "values": {"r²SCAN_gap_without_the_coupling_eV": 1.05, "r²SCAN_gap_with_the_coupling_eV": 1.03, "valence_top_at": "A", "conduction_bottom_at": "K", "valence_spin_splitting_meV": 0, "valence_spin_splitting_coefficient_α_eV_Å": "under 0.05", "conduction_spin_splitting_meV": 3}, "structure": {"cell": {"a": 3.17, "c": 19.293}, "sites": [["W", "2g", 0, 0, 0.3231], ["Mo", "1c", "1/3", "2/3", 0], ["S", "2g", 0, 0, 0.0807], ["S", "2h", "1/3", "2/3", 0.2421], ["S", "2h", "1/3", "2/3", 0.404]], "relaxed_in": "r²SCAN+rVV10", "starting_structure": "a calculated one from the Alexandria database"}, "ground_state": {"method": "r²SCAN+rVV10", "program": "dft", "energy_above_hull_meV_per_atom": 8, "magnetic_order": "none"}, "notes_on_the_results": {"notes": ["Without the coupling, neither edge is a threefold level that lies clear of the other bands, so no split-off energy is given.", "Spins at the valence edge: the band's two branches lie within 1 meV of each other. Near A they have no splitting that is linear in k, or one with a coefficient under 0.05 eV Å.", "Spins at the conduction edge: the band's two branches lie 2.7 meV apart. The edge is a valley away from the k-points at which time reversal makes them meet, so it has no linear coefficient.", "The remaining notes are on the crystal's structure and ground state.", "The crystal's relaxation moved far from the starting structure.", "At its size, the gap in r²SCAN+rVV10 is typically 20 to 40% too narrow, by our tests, and can be under half the real one."]}, "run_times": {"this_property": ["r²SCAN single point, 2 runs (9 atoms): 7 s (98 k-points) and 10 s (288 k-points) on 4 vCPUs (AMD EPYC).", "r²SCAN single point with band energies, 2 runs (9 atoms, 98 k-points): 9 s (bands at 15 k-points) and 18 s (bands at 67 k-points) on 4 vCPUs (AMD EPYC).", "r²SCAN+SOC single point with band energies (9 atoms, 98 k-points, with a search for the band edges over many further k-points): 16 s on 16 vCPUs (Intel Xeon).", "Together these used 7.2 vCPU-minutes."]}}